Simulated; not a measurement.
{"formula": "Nb2CAs", "space_group": "P6_3/mmc", "property": "the optical frequencies, with the atoms that move in each", "method": {"name": "lattice dynamics at Γ, starting from the crystal as relaxed in vdW-DF2", "program": "VASP 6.6.1", "run_in": "vdW-DF2", "as_run": ["VASP calculated the vibrations at Γ from displacements in vdW-DF2, for the relaxed crystal."], "in_general": "The harmonic frequencies at the zone centre of the primitive cell are calculated in the ground state's own method and magnetic order, for a metal or an insulator. They leave out the longitudinal shift, anharmonicity and the rest of the zone, so they can't show that a crystal is stable. Against 15 or more crystals' measurements, r²SCAN's and HSE06's highest frequency was typically 2 or 3% off, more if soft. Our DFT code gives the force constants, or VASP the forces on displaced atoms, from which our own scripts take them. The scripts impose the crystal's symmetry and the acoustic sum rule, and find the modes."}, "notes": ["VASP calculated the vibrations at Γ from displacements in vdW-DF2, for the relaxed crystal."], "values": {"lowest_optical_vibration_at_Γ_in_cm⁻¹": 97, "highest_vibration_at_Γ_without_the_longitudinal_shift_in_cm⁻¹": 534}, "structure": {"cell": {"a": 3.434, "c": 12.156}, "sites": [["Nb", "4f", "1/3", "2/3", 0.5927], ["C", "2a", 0, 0, 0], ["As", "2c", "1/3", "2/3", 0.25]], "relaxed_in": "vdW-DF2", "starting_structure": "a calculated one from the Materials Project"}, "notes_on_the_results": {"notes": ["Optical vibrations at Γ in cm⁻¹, each with the element that has the largest share of its kinetic energy: 97 (×2, 94% Nb), 118 (×2, 66% As), 138 (97% Nb), 168 (×2, 100% Nb), 177 (59% As), 180 (×2, 72% As), 202 (×2, 66% Nb), 221 (70% As), 237 (59% Nb), 249 (100% Nb), 471 (95% C), 474 (97% C), 527 (×2, 94% C), 534 (×2, 94% C).", "Each element's frequency in cm⁻¹, if one of its atoms moved in every primitive cell, all in step, with the other atoms held, as a root mean square over sites and directions: Nb 176, C 499 and As 170. That leaves out the forces between an atom and its own copies, the nearest 3.4 Å away, so an atom that moved alone could be far faster. The root mean square of all the frequencies at Γ, with the three acoustic ones as zero, is 292 cm⁻¹."]}, "run_times": {"this_calculation": ["VASP, vdW-DF2 forces in one displaced cell for Γ phonons, 5 runs (8 atoms, 784 k-points): 5.2 to 12 min each on 16 vCPUs, summing to 43 min."]}}